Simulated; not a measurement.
{"formula": "ZnO", "space_group": "F-43m", "property": "surface energy and band edges", "of": {"face": "(1 0 0)", "termination": "half a plane of Zn, with O at 1.14 Å beneath it as cut"}, "method": {"name": "r²SCAN on a slab, with HSE06 for the band edges that are marked so", "program": "dft", "known_error": "In our tests on ten faces, ionisation energies were on average 0.4 eV off in HSE06 and 0.8 in r²SCAN, and up to 1.1 and 1.7 too low (MgO), and seven faces' affinities 0.3 and 0.4 eV off on average, and up to 0.9 and 1.2; the surface energy is untested."}, "notes": ["The cut leaves half of one plane on each side, and a face that ends in a whole plane can have very different values.", "The cut breaks 19.3 Zn–O (1.97 Å) bonds per nm², for the two new faces together.", "The slab is bare and stoichiometric. A learned potential (PET-OMat) chose its cut and starting positions, from which r²SCAN relaxed it, with its middle held. A reconstruction may have been missed.", "The remaining notes are on the crystal's structure and ground state.", "A real form can lie above another if it is made at high pressure or temperature. DFT can also misrank two forms, as r²SCAN puts rutile above anatase, and hcp Co above bcc.", "The gap of an oxide of Zn, Cd, In or tetravalent Sn in r²SCAN is often half the real one."], "caution": "The crystal's structure or ground state is in some doubt; see the notes after the results.", "values": {"surface_energy_J_per_m2": 1.82, "ionisation_energy_eV": 5.37, "electron_affinity_eV": 4.24, "ionisation_energy_hse06_eV": 6.06, "electron_affinity_hse06_eV": 3.65, "gap_at_face_eV": 1.13, "tensile_surface_stress_averaged_over_directions_N_per_m": -1.0, "outer_atoms_move_out_from_slab_middle_A": {"Zn": -0.65}}, "measured": ["Measured on ZnO (P63mc): electron affinity 4.35 eV (approximate).", "Measured on ZnO (P63mc): electron affinity 4.5 eV.", "Measured on ZnO (P63mc): ionisation energy 7.7 eV (hole-blocking layer, quoted as HOMO level).", "Measured on ZnO (P63mc): ionisation energy 8 eV (approximate).", "Measured on ZnO (P63mc): ionisation energy 7.82 eV (photoemission threshold)."], "structure": {"cell": {"a": 4.553}, "sites": [["Zn", "4a", 0, 0, 0], ["O", "4c", 0.25, 0.25, 0.25]], "relaxed_in": "r²SCAN", "starting_structure": "a calculated one from the Materials Project", "slab": {"atoms": 40, "thickness_A": 22.8, "surface_cell": {"a": 4.55, "b": 4.55, "gamma": 90.0}}}, "ground_state": {"method": "r²SCAN", "program": "dft", "energy_above_hull_meV_per_atom": 9, "magnetic_order": "none"}, "notes_on_the_results": {"notes": ["The remaining notes are on the crystal's structure and ground state.", "The crystal lies 9 meV per atom above another structure of this formula, a measured one (COD 2300450) in space group P6_3mc."]}, "run_times": {"this_property": ["The learned potential PET-OMat, first guess at the structure, which DFT may not use (2 atoms): 12 s on 4 vCPUs (AMD EPYC).", "The learned potential PET-OMat, screening and relaxations of candidate slabs, 4 runs (at most 128 atoms): from 22 s (1 face) to 1.7 min (7 faces) on 16 vCPUs, summing to 3.8 min.", "r²SCAN relaxation in a fixed cell (20 atoms, 20 k-points, cell with vacuum, 4 steps): 18 s on 4 vCPUs (AMD EPYC).", "r²SCAN relaxation in a fixed cell, 3 runs (cell with vacuum): from 13 s (28 atoms, 16 k-points, 4 steps) to 16 s (40 atoms, 16 k-points, 2 steps) on 16 vCPUs (AMD EPYC), summing to 44 s.", "r²SCAN single point, 10 runs: from 5 s (2 atoms, 483 k-points) to 34 s (28 atoms, 35 k-points, cell with vacuum) on 4 vCPUs (AMD EPYC), summing to 2.5 min.", "r²SCAN single point, 6 runs: from 11 s (2 atoms, 8,568 k-points) to 1.7 min (40 atoms, 136 k-points, cell with vacuum) on 16 vCPUs (AMD EPYC), summing to 3.6 min.", "r²SCAN single point with band energies, 2 runs (cell with vacuum): 27 s (28 atoms, 35 k-points, bands at 37 k-points) and 28 s (40 atoms, 25 k-points, bands at 28 k-points) on 16 vCPUs (AMD EPYC).", "r²SCAN single point with band energies, 2 runs (2 atoms, bands at 1 k-point): 4 s (9×9×9 k-mesh) and 4 s (7×7×7 k-mesh) on 4 vCPUs (AMD EPYC).", "HSE06 single point (2 atoms, 9×9×9 k-mesh): 5 s on 16 vCPUs (AMD EPYC).", "HSE06 single point, 2 runs (cell with vacuum): 55 s (20 atoms, 12 k-points) and 92 s (28 atoms, 9 k-points) on 16 vCPUs (AMD EPYC).", "Together these used 3.3 vCPU-hours.", "These runs were for 4 cuts of its faces together."]}}